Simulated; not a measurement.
{"material": "Cr(110) on B₂O₃(01−11) (trigonal boria structure)", "family": "metal films on oxides and halides", "design": {"metal": "Cr(110)", "substrate": "B2O3(01-11)"}, "interface": "Cr(110) on B₂O₃(01−11) (trigonal boria structure)", "metal_structure": "bcc", "model": "A clean film on a clean face, at 0 K. It is strained to a common cell with at least six of its atoms to a layer, and never to a smaller one or a multiple of that, even where the two lattices match, so it usually meets the face at many different sites. The work of adhesion is the work to part them, or twice the metal's surface energy if that is less. The contact angle follows from it by the Young–Dupré equation.", "method": "r²SCAN+rVV10 with PAW at 450 eV, in our DFT code. The learned potential PET-MAD searched for the face's reconstruction and the film's placing, and DFT relaxed the lowest that it found, with the ceramic's lower half held and the film's outer layers rigid. There is no dipole correction. Each material's crystal and surface energy, and an insulator's band edges, were calculated once beforehand, and aren't among this design's timed runs.", "check_against_measurements": {"summary": "The work of adhesion was compared with published wetting, mostly read at second hand (Harding 1970, Ogino 1973, Li 1992, Gladkikh 2015, and others). Nearly all is of liquid drops, whose works were divided by 0.78, the median ratio of the liquids' measured tensions to the calculated surface energies. On 46 pairs, changes were 0.73 J/m² off, against 0.84 for predicting none, but changes of substrate alone were no better than predicting none, and Fe, Co and Ni on silica came out about 1 J/m² too low. So the least change is supported only for a change of metal. A single contact angle, fitted to all pairs, does better, at 0.60. Pairs that reacted in the laboratory were left out, though some are allowed here, such as Ti on MgO. The angle was not scored, and the height and the barrier are unchecked. Three pairs that were found later, on Y₂O₃ and BaTiO₃, were missed by 0.4 to 0.6 J/m², and leave those figures nearly as they are. Only 16 of the listed crystals were compared, so the rest are unchecked, as are films of Sb, Bi and compounds.", "properties": {"work of adhesion": {"bar": "missed, with an error in a change of 0.73 J/m² where at most 0.45 was allowed, and 73% of signs right where 80% were needed", "least_change_taken_as_resolved": "0.8 J/m²"}}, "failed": {"a work of adhesion's change between two substrates": "an error in a change of 0.68 J/m², against a bar of 0.45 and 0.60 for predicting no change"}}, "known_limit": "The work to part is the strained film's, while the metal's surface energy is the unstrained one. The contact angle, the cap on the work of adhesion and any interface energy therefore mix the two, and may be biased where the strain changes the film's area by over 5%, as it does in this cell. The size of that bias wasn't calculated.", "warnings": ["This method makes chromium far too magnetic, with 2.4 to 2.8 μB inside test films and a lattice constant of 2.945 Å in our DFT code, and 2.7 μB and 2.950 Å for the crystal in VASP, against a measured 0.62 μB and 2.884 Å (as quoted by Harris-Lee et al. 2021, arXiv:2103.02532). Held nonmagnetic, in cells of other strains, its surface energy was a quarter higher, and its work to part about 0.1 J/m² higher on three oxides and 1.0 higher on one nitride. So its values needn't be real chromium's.", "The pair was screened for reactions by a potential with no spin, which can miss this metal's."], "work_of_adhesion_J_per_m2": 0.77, "work_to_part_J_per_m2": 0.77, "work_to_part_before_sides_relax_J_per_m2": 2.31, "work_to_part_by_PET_MAD_J_per_m2": 0.93, "given_back_as_sides_relax_J_per_m2": {"film": 0.08, "ceramic": 1.46}, "contact_angle_degrees": 139, "metal_surface_energy_J_per_m2": 3.13, "ceramic_surface_energy_mean_of_both_faces_J_per_m2": 0.57, "first_layer_above_highest_ceramic_atom_angstrom": 1.71, "first_layer_to_nearest_ceramic_atom": {"Cr–O": {"least_angstrom": 1.99, "mean_angstrom": 2.3, "film_atoms": 18, "film_atoms_near_the_least": 12, "near_means_within_angstrom": 0.35}, "Cr–B": {"least_angstrom": 2.17, "mean_angstrom": 2.6, "film_atoms": 18, "film_atoms_near_the_least": 9, "near_means_within_angstrom": 0.35}}, "in_the_top_angstrom_of_a_cell_of_the_bare_face": "4 O and 3 B", "area_angstrom2": 117.2, "film_principal_strains": [0.0516, 0.0094], "angle_as_laid_between_film_shortest_in_plane_bond_and_face_shortest_repeat_degrees": 22.7, "k_mesh": [3, 2, 1], "electron_barrier_with_HSE06_edges_eV": 3.28, "ceramic_HSE06_gap_on_its_mesh_eV": 8.53, "barrier_range_over_the_middle_atoms_eV": 0.53, "barrier_definition": "The bulk's HSE06 conduction edge, lined up on the electrostatic potential at the slab's middle atoms, less the slab's r²SCAN+rVV10 Fermi level. The range is the span of those atoms' line-ups. That span is between single sites of a thin, relaxed slab, and isn't the mean's error. In 173 test designs the innermost atoms alone moved the mean by at most about 0.25 eV.", "bulk_HSE06_and_r2SCAN_edges_seconds_on_16_CPUs": 144, "crystals": ["B₂O₃ is indexed in P3121, with a = 4.324 Å, c = 8.221 Å, as DFT relaxed it. It started from the Crystallography Open Database's entry 1510796, which PET-MAD relaxed first."], "structure_relaxed_by_PET_MAD": {"cell_angstrom": [[2.162, 9.034, 0.0], [-12.971, 0.0, 0.0], [0.0, 0.0, 27.777]], "elements": ["O", "O", "O", "B", "B", "B", "O", "O", "O", "O", "O", "O", "B", "B", "B", "O", "O", "O", "B", "B", "B", "O", "O", "O", "B", "B", "B", "O", "O", "O", "B", "B", "B", "O", "O", "O", "O", "O", "O", "B", "B", "B", "O", "O", "O", "O", "O", "O", "B", "B", "B", "O", "O", "O", "O", "O", "O", "B", "B", "B", "O", "O", "O", "B", "B", "B", "O", "O", "O", "B", "B", "B", "O", "O", "O", "B", "B", "B", "O", "O", "O", "O", "O", "O", "B", "B", "B", "O", "O", "O", "O", "O", "O", "B", "B", "B", "O", "O", "O", "O", "O", "O", "B", "B", "B", "O", "O", "O", "B", "B", "B", "O", "O", "O", "B", "B", "B", "O", "O", "O", "B", "B", "B", "O", "O", "O", "O", "O", "O", "B", "B", "B", "O", "O", "O", "Cr", "Cr", "Cr", "Cr", "Cr", "Cr", "Cr", "Cr", "Cr", "Cr", "Cr", "Cr", "Cr", "Cr", "Cr", "Cr", "Cr", "Cr", "Cr", "Cr", "Cr", "Cr", "Cr", "Cr", "Cr", "Cr", "Cr", "Cr", "Cr", "Cr", "Cr", "Cr", "Cr", "Cr", "Cr", "Cr", "Cr", "Cr", "Cr", "Cr", "Cr", "Cr", "Cr", "Cr", "Cr", "Cr", "Cr", "Cr", "Cr", "Cr", "Cr", "Cr", "Cr", "Cr", "Cr", "Cr", "Cr", "Cr", "Cr", "Cr", "Cr", "Cr", "Cr", "Cr", "Cr", "Cr", "Cr", "Cr", "Cr", "Cr", "Cr", "Cr"], "positions_angstrom": [[-6.876, 1.654, 5.5], [-2.552, 1.654, 5.5], [-11.2, 1.654, 5.5], [-6.295, 0.506, 5.929], [-1.971, 0.506, 5.929], [-10.619, 0.506, 5.929], [-9.105, 8.329, 5.776], [-4.781, 8.329, 5.776], [-0.458, 8.329, 5.776], [-8.33, 3.383, 6.043], [-4.006, 3.383, 6.043], [0.318, 3.383, 6.043], [-7.436, 2.461, 6.46], [-3.112, 2.461, 6.46], [-11.76, 2.461, 6.46], [-5.858, 4.724, 6.381], [-1.534, 4.724, 6.381], [-10.182, 4.724, 6.381], [-8.817, 4.572, 6.436], [-4.493, 4.572, 6.436], [-0.169, 4.572, 6.436], [-5.186, 0.568, 6.755], [-0.862, 0.568, 6.755], [-9.51, 0.568, 6.755], [-6.646, 5.764, 6.763], [-2.322, 5.764, 6.763], [-10.969, 5.764, 6.763], [-8.018, 5.652, 6.752], [-3.695, 5.652, 6.752], [0.629, 5.652, 6.752], [-9.37, 7.736, 6.985], [-5.046, 7.736, 6.985], [-0.722, 7.736, 6.985], [-6.144, 6.954, 7.182], [-1.82, 6.954, 7.182], [-10.468, 6.954, 7.182], [-7.13, 2.213, 7.79], [-2.806, 2.213, 7.79], [-11.453, 2.213, 7.79], [-5.494, 0.044, 7.98], [-1.17, 0.044, 7.98], [-9.818, 0.044, 7.98], [-8.699, 8.184, 8.108], [-4.375, 8.184, 8.108], [-0.051, 8.184, 8.108], [-8.79, 3.432, 8.932], [-4.467, 3.432, 8.932], [-0.143, 3.432, 8.932], [-7.719, 2.578, 8.971], [-3.395, 2.578, 8.971], [-12.043, 2.578, 8.971], [-4.79, 0.453, 9.068], [-0.466, 0.453, 9.068], [-9.113, 0.453, 9.068], [-6.159, 4.891, 9.532], [-1.835, 4.891, 9.532], [-10.483, 4.891, 9.532], [-9.447, 4.095, 9.93], [-5.123, 4.095, 9.93], [-0.8, 4.095, 9.93], [-8.012, 6.233, 9.938], [-3.688, 6.233, 9.938], [0.635, 6.233, 9.938], [-6.65, 6.078, 9.995], [-2.326, 6.078, 9.995], [-10.973, 6.078, 9.995], [-7.139, 2.162, 10.154], [-2.815, 2.162, 10.154], [-11.463, 2.162, 10.154], [-8.801, 7.304, 10.288], [-4.488, 7.305, 10.252], [-0.171, 7.294, 10.261], [-10.169, 7.125, 10.377], [-5.849, 7.139, 10.334], [-1.529, 7.127, 10.359], [-5.111, 0.213, 10.381], [-0.799, 0.196, 10.369], [-9.404, 0.223, 10.398], [-8.293, 8.473, 10.795], [-3.988, 8.465, 10.783], [0.317, 8.46, 10.778], [-9.101, 3.778, 11.227], [-4.812, 3.917, 11.257], [-0.454, 3.864, 11.239], [-7.716, 1.797, 11.338], [-3.378, 1.696, 11.317], [-12.072, 1.703, 11.298], [-8.754, 0.914, 11.406], [-4.464, 0.888, 11.385], [-0.163, 0.869, 11.362], [-6.493, 5.309, 12.299], [-2.172, 5.139, 12.27], [-10.76, 5.025, 12.297], [-5.418, 4.428, 12.352], [-1.09, 4.289, 12.347], [-9.775, 4.07, 12.355], [-7.09, 2.274, 12.508], [-2.765, 2.031, 12.524], [-11.55, 2.052, 12.536], [-8.003, 6.817, 13.337], [-3.728, 6.615, 13.148], [0.636, 6.422, 13.177], [-6.953, 5.993, 13.392], [-2.736, 5.72, 13.359], [-11.332, 5.528, 13.414], [-9.793, 7.864, 14.345], [-5.488, 8.068, 13.604], [-1.234, 7.787, 13.623], [-8.389, 7.757, 14.302], [-4.188, 7.729, 13.762], [0.057, 7.442, 13.838], [-9.437, 3.476, 13.534], [-4.907, 4.089, 13.572], [-0.613, 3.902, 13.564], [-6.162, 8.964, 14.45], [-1.913, 8.616, 14.56], [2.192, 8.742, 14.805], [-7.581, 8.935, 14.447], [-3.363, 8.578, 14.496], [0.794, 8.164, 14.785], [-7.264, 2.282, 13.839], [-2.951, 1.937, 13.85], [-12.015, 1.903, 13.792], [-7.789, 1.255, 14.599], [-3.624, 0.978, 14.63], [-12.982, 1.049, 14.306], [-6.428, 5.668, 14.654], [-2.364, 5.257, 14.627], [-10.947, 5.026, 14.641], [-5.715, 4.356, 14.695], [-1.489, 4.014, 14.676], [-10.261, 3.655, 14.665], [-6.881, 3.326, 14.702], [-2.436, 2.893, 14.688], [-11.417, 2.711, 14.77], [-14.604, 13.94, 16.43], [-10.565, 12.816, 16.444], [-19.339, 12.098, 16.399], [-15.229, 10.79, 16.546], [-11.043, 10.009, 16.591], [-20.172, 8.674, 16.49], [-15.993, 7.923, 16.484], [-9.694, 16.092, 16.577], [-18.613, 14.888, 16.432], [-16.239, 15.583, 16.406], [-12.194, 14.715, 16.456], [-7.878, 13.909, 16.483], [-16.89, 12.582, 16.605], [-12.713, 11.863, 16.582], [-8.682, 11.012, 16.546], [-17.67, 9.576, 16.38], [-13.519, 8.862, 16.398], [-9.508, 7.797, 16.485], [-16.581, 14.334, 18.305], [-12.49, 13.431, 18.309], [-8.389, 12.392, 18.293], [-17.348, 11.145, 18.294], [-13.188, 10.297, 18.307], [-9.098, 9.37, 18.306], [-18.047, 8.258, 18.244], [-11.788, 16.345, 18.236], [-7.67, 15.37, 18.319], [-14.186, 15.368, 18.268], [-10.082, 14.39, 18.26], [-18.943, 13.315, 18.286], [-14.872, 12.345, 18.282], [-10.752, 11.426, 18.326], [-19.673, 10.332, 18.256], [-15.608, 9.335, 18.265], [-11.514, 8.4, 18.311], [-18.261, 16.294, 18.261], [-14.528, 13.853, 20.194], [-10.445, 12.849, 20.194], [-19.333, 11.845, 20.194], [-15.249, 10.841, 20.194], [-11.166, 9.838, 20.194], [-20.053, 8.834, 20.194], [-15.97, 7.83, 20.194], [-9.724, 15.86, 20.194], [-18.612, 14.856, 20.194], [-16.21, 15.86, 20.194], [-12.126, 14.856, 20.194], [-8.043, 13.853, 20.194], [-16.931, 12.849, 20.194], [-12.847, 11.845, 20.194], [-8.763, 10.841, 20.194], [-17.651, 9.838, 20.194], [-13.568, 8.834, 20.194], [-9.484, 7.83, 20.194], [-16.57, 14.354, 22.277], [-12.487, 13.351, 22.277], [-8.403, 12.347, 22.277], [-17.291, 11.343, 22.277], [-13.207, 10.339, 22.277], [-9.124, 9.336, 22.277], [-18.012, 8.332, 22.277], [-11.766, 16.362, 22.277], [-7.682, 15.358, 22.277], [-14.168, 15.358, 22.277], [-10.085, 14.355, 22.277], [-18.972, 13.351, 22.277], [-14.889, 12.347, 22.277], [-10.805, 11.343, 22.277], [-19.693, 10.339, 22.277], [-15.61, 9.336, 22.277], [-11.526, 8.332, 22.277], [-18.252, 16.362, 22.277]]}, "structure_relaxed_by_DFT": {"cell_angstrom": [[2.162, 9.034, 0.0], [-12.971, 0.0, 0.0], [0.0, 0.0, 27.777]], "elements": ["O", "O", "O", "B", "B", "B", "O", "O", "O", "O", "O", "O", "B", "B", "B", "O", "O", "O", "B", "B", "B", "O", "O", "O", "B", "B", "B", "O", "O", "O", "B", "B", "B", "O", "O", "O", "O", "O", "O", "B", "B", "B", "O", "O", "O", "O", "O", "O", "B", "B", "B", "O", "O", "O", "O", "O", "O", "B", "B", "B", "O", "O", "O", "B", "B", "B", "O", "O", "O", "B", "B", "B", "O", "O", "O", "B", "B", "B", "O", "O", "O", "O", "O", "O", "B", "B", "B", "O", "O", "O", "O", "O", "O", "B", "B", "B", "O", "O", "O", "O", "O", "O", "B", "B", "B", "O", "O", "O", "B", "B", "B", "O", "O", "O", "B", "B", "B", "O", "O", "O", "B", "B", "B", "O", "O", "O", "O", "O", "O", "B", "B", "B", "O", "O", "O", "Cr", "Cr", "Cr", "Cr", "Cr", "Cr", "Cr", "Cr", "Cr", "Cr", "Cr", "Cr", "Cr", "Cr", "Cr", "Cr", "Cr", "Cr", "Cr", "Cr", "Cr", "Cr", "Cr", "Cr", "Cr", "Cr", "Cr", "Cr", "Cr", "Cr", "Cr", "Cr", "Cr", "Cr", "Cr", "Cr", "Cr", "Cr", "Cr", "Cr", "Cr", "Cr", "Cr", "Cr", "Cr", "Cr", "Cr", "Cr", "Cr", "Cr", "Cr", "Cr", "Cr", "Cr", "Cr", "Cr", "Cr", "Cr", "Cr", "Cr", "Cr", "Cr", "Cr", "Cr", "Cr", "Cr", "Cr", "Cr", "Cr", "Cr", "Cr", "Cr"], "positions_angstrom": [[-6.876, 1.654, 5.5], [-2.552, 1.654, 5.5], [-11.2, 1.654, 5.5], [-6.295, 0.506, 5.929], [-1.971, 0.506, 5.929], [-10.619, 0.506, 5.929], [-9.105, 8.329, 5.776], [-4.781, 8.329, 5.776], [-0.458, 8.329, 5.776], [-8.33, 3.383, 6.043], [-4.006, 3.383, 6.043], [0.318, 3.383, 6.043], [-7.436, 2.461, 6.46], [-3.112, 2.461, 6.46], [-11.76, 2.461, 6.46], [-5.858, 4.724, 6.381], [-1.534, 4.724, 6.381], [-10.182, 4.724, 6.381], [-8.817, 4.572, 6.436], [-4.493, 4.572, 6.436], [-0.169, 4.572, 6.436], [-5.186, 0.568, 6.755], [-0.862, 0.568, 6.755], [-9.51, 0.568, 6.755], [-6.646, 5.764, 6.763], [-2.322, 5.764, 6.763], [-10.969, 5.764, 6.763], [-8.018, 5.652, 6.752], [-3.695, 5.652, 6.752], [0.629, 5.652, 6.752], [-9.37, 7.736, 6.985], [-5.046, 7.736, 6.985], [-0.722, 7.736, 6.985], [-6.144, 6.954, 7.182], [-1.82, 6.954, 7.182], [-10.468, 6.954, 7.182], [-7.13, 2.213, 7.79], [-2.806, 2.213, 7.79], [-11.453, 2.213, 7.79], [-5.494, 0.044, 7.98], [-1.17, 0.044, 7.98], [-9.818, 0.044, 7.98], [-8.699, 8.184, 8.108], [-4.375, 8.184, 8.108], [-0.051, 8.184, 8.108], [-8.79, 3.432, 8.932], [-4.467, 3.432, 8.932], [-0.143, 3.432, 8.932], [-7.719, 2.578, 8.971], [-3.395, 2.578, 8.971], [-12.043, 2.578, 8.971], [-4.79, 0.453, 9.068], [-0.466, 0.453, 9.068], [-9.113, 0.453, 9.068], [-6.159, 4.891, 9.532], [-1.835, 4.891, 9.532], [-10.483, 4.891, 9.532], [-9.447, 4.095, 9.93], [-5.123, 4.095, 9.93], [-0.8, 4.095, 9.93], [-8.012, 6.233, 9.938], [-3.688, 6.233, 9.938], [0.635, 6.233, 9.938], [-6.65, 6.078, 9.995], [-2.326, 6.078, 9.995], [-10.973, 6.078, 9.995], [-7.139, 2.162, 10.154], [-2.815, 2.162, 10.154], [-11.463, 2.162, 10.154], [-8.802, 7.3, 10.303], [-4.484, 7.299, 10.279], [-0.168, 7.293, 10.288], [-10.169, 7.129, 10.371], [-5.849, 7.141, 10.332], [-1.531, 7.134, 10.348], [-5.106, 0.219, 10.394], [-0.799, 0.209, 10.382], [-9.41, 0.228, 10.406], [-8.293, 8.472, 10.798], [-3.986, 8.467, 10.787], [0.322, 8.462, 10.781], [-9.148, 3.788, 11.239], [-4.814, 3.901, 11.247], [-0.458, 3.835, 11.23], [-7.712, 1.807, 11.344], [-3.393, 1.743, 11.327], [-12.084, 1.752, 11.3], [-8.752, 0.915, 11.409], [-4.467, 0.907, 11.383], [-0.162, 0.898, 11.351], [-6.518, 5.26, 12.273], [-2.159, 5.107, 12.253], [-10.812, 5.047, 12.339], [-5.435, 4.395, 12.353], [-1.102, 4.229, 12.36], [-9.831, 4.077, 12.387], [-7.087, 2.278, 12.492], [-2.792, 2.14, 12.5], [-11.532, 2.151, 12.485], [-8.085, 6.742, 13.238], [-3.757, 6.541, 13.089], [0.579, 6.454, 13.275], [-7.023, 5.908, 13.374], [-2.737, 5.679, 13.346], [-11.431, 5.502, 13.47], [-9.825, 7.803, 14.384], [-5.55, 7.958, 13.536], [-1.228, 7.945, 13.636], [-8.499, 7.771, 14.037], [-4.219, 7.654, 13.701], [0.032, 7.533, 13.902], [-9.47, 3.486, 13.562], [-4.928, 4.056, 13.567], [-0.651, 3.822, 13.574], [-6.249, 8.944, 14.191], [-2.013, 8.77, 14.52], [2.182, 8.81, 14.799], [-7.639, 8.843, 14.348], [-3.435, 8.46, 14.476], [0.778, 8.206, 14.876], [-7.288, 2.24, 13.831], [-3.144, 2.05, 13.806], [-12.022, 1.865, 13.726], [-7.843, 1.153, 14.494], [-4.051, 1.189, 14.383], [-12.965, 0.934, 13.998], [-6.556, 5.586, 14.637], [-2.344, 5.27, 14.611], [-11.101, 4.912, 14.678], [-5.772, 4.287, 14.685], [-1.535, 3.978, 14.692], [-10.336, 3.589, 14.693], [-6.871, 3.228, 14.704], [-2.551, 2.904, 14.713], [-11.402, 2.54, 14.773], [-14.781, 13.687, 16.497], [-10.664, 12.8, 16.55], [-19.556, 11.886, 16.571], [-15.347, 10.698, 16.537], [-11.302, 9.804, 16.821], [-20.249, 8.756, 16.577], [-16.05, 7.845, 16.497], [-9.874, 15.852, 16.674], [-18.776, 14.786, 16.552], [-16.371, 15.717, 16.539], [-12.28, 14.737, 16.511], [-8.149, 13.872, 16.593], [-17.056, 12.617, 16.682], [-12.895, 11.727, 16.637], [-8.875, 10.835, 16.64], [-17.864, 9.753, 16.563], [-13.678, 8.707, 16.577], [-9.655, 7.835, 16.57], [-16.72, 14.254, 18.639], [-12.66, 13.295, 18.636], [-8.569, 12.314, 18.653], [-17.463, 11.232, 18.658], [-13.374, 10.272, 18.683], [-9.26, 9.267, 18.688], [-18.182, 8.243, 18.615], [-11.954, 16.288, 18.635], [-7.823, 15.312, 18.653], [-14.336, 15.29, 18.596], [-10.256, 14.308, 18.64], [-19.138, 13.284, 18.648], [-15.047, 12.252, 18.648], [-10.959, 11.314, 18.702], [-19.87, 10.266, 18.651], [-15.765, 9.249, 18.623], [-11.677, 8.262, 18.699], [-18.418, 16.284, 18.629], [-14.693, 13.786, 20.725], [-10.609, 12.782, 20.725], [-19.497, 11.778, 20.725], [-15.414, 10.775, 20.725], [-11.33, 9.771, 20.725], [-20.218, 8.767, 20.725], [-16.134, 7.763, 20.725], [-9.889, 15.794, 20.725], [-18.777, 14.79, 20.725], [-16.374, 15.794, 20.725], [-12.291, 14.79, 20.725], [-8.207, 13.786, 20.725], [-17.095, 12.782, 20.725], [-13.011, 11.778, 20.725], [-8.928, 10.775, 20.725], [-17.816, 9.771, 20.725], [-13.732, 8.767, 20.725], [-9.648, 7.763, 20.725], [-16.735, 14.288, 22.808], [-12.651, 13.284, 22.808], [-8.568, 12.28, 22.808], [-17.455, 11.276, 22.808], [-13.372, 10.273, 22.808], [-9.288, 9.269, 22.808], [-18.176, 8.265, 22.808], [-11.93, 16.295, 22.808], [-7.847, 15.292, 22.808], [-14.333, 15.292, 22.808], [-10.249, 14.288, 22.808], [-19.137, 13.284, 22.808], [-15.053, 12.28, 22.808], [-10.97, 11.276, 22.808], [-19.858, 10.273, 22.808], [-15.774, 9.269, 22.808], [-11.69, 8.265, 22.808], [-18.416, 16.295, 22.808]]}, "run_times": ["search of a film's placings with PET-MAD (207 atoms): 415 s on 16 vCPUs (AMD EPYC).", "r²SCAN+rVV10 relaxation of a slab in our DFT code (207 atoms): 2,806 s on 60 vCPUs (Intel Xeon).", "r²SCAN+rVV10 relaxation of a slab in our DFT code, 6 runs (72 to 135 atoms): 104 to 645 s each on 16 vCPUs (AMD EPYC, Intel Xeon).", "r²SCAN+rVV10 levels of a slab in our DFT code (207 atoms): 322 s on 60 vCPUs (Intel Xeon)."]}